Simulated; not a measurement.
{"material": "amorphous La₁₇Ta₁₃Bi₁₂Te₅₈ oxide", "family": "optical oxide films and glasses", "design": {"base": "Te", "second": "Ta", "second_percent": 13, "third": "La", "third_percent": 17, "fourth": "Bi", "fourth_percent": 12}, "nominal_atomic_percent": {"Bi": 4.11, "La": 5.82, "O": 65.75, "Ta": 4.45, "Te": 19.86}, "method": "One cell of this glass, which learned potentials quenched from the melt and DFT then relaxed. One cell's values scatter about the glass's. Springs kept the hot anions from pairing. So fast a quench leaves more disorder than a real glass has, and the composition may really crystallise or unmix. VASP then calculated the cells in r²SCAN+rVV10 at one k-point, without spin. A cell counts as relaxed if no force is over 0.15 eV/Å. A learned potential proposes how the ions follow a strain or a field, and directions in which it slides are pinned. That can leave one cell's modulus a fifth too high. The moduli are Voigt's averages, an upper bound. Neighbours are counted within 1.32 times the cation's usual distance to its three nearest anions, and their means are over the cations. The mean bond length averages each kind of bond's median. The formation energy is from the elements' crystals and molecules, whose runs had their own cutoff and k-meshes, with no correction. The electrons' responses are plain r²SCAN's. The spectrum is of independent electrons on a finer mesh, with the empty bands raised by HSE06's shift. Tauc's line is fitted where α is 30,000 to 200,000 per cm, and no gap is given where it ends well below the cells' lowest transitions. The index is at 633 nm, from ε∞ in a finite field, with that spectrum's dispersion.", "check_against_measurements": {"summary": "Against measurements on dense films and bulk glasses of oxides and oxynitrides, this method's mean error, and its root-mean-square error in a change, were: density 1% low and 5% (45 cases); Young's modulus 18% low and 21% (29 cases); index 1% high and 3% (34 cases); dielectric constant κ 3% low and 37% (76 cases); Tauc gap 13% low and 23% (31 cases, and 1 with no value). Over amorphous materials of all sorts, they were 1% high and 2% for 50 bond lengths, and 1% high and 13% for 53 coordination numbers. No formation energy or thermal conductivity was compared.", "properties": {"density": {"bar": "met", "least_change_taken_as_resolved": "12%"}, "Young's modulus": {"bar": "missed, with an error in a change of 21% (23% among films), against a bar of 11% and 64% for predicting no change", "least_change_taken_as_resolved": "26%"}, "refractive index": {"bar": "missed, with an error in a change of 4.1% among films, against a bar of 3.5% and 19% for predicting no change", "least_change_taken_as_resolved": "7%"}, "dielectric constant κ": {"bar": "missed, with an error in a change of 37% (45% among films), against a bar of 15% and 90% for predicting no change", "least_change_taken_as_resolved": "57%"}, "Tauc gap": {"bar": "missed, with an error in a change of 23%, against a bar of 9% and 39% for predicting no change", "least_change_taken_as_resolved": "26%"}, "mean bond length": {"bar": "missed, with an error in a change of 2.7% among films, against a bar of 2% and 22% for predicting no change", "least_change_taken_as_resolved": "4%"}, "mean coordination number": {"bar": "missed, with an error in a change of 13% (15% among films), against a bar of 10% and 69% for predicting no change", "least_change_taken_as_resolved": "17%"}}}, "atoms_in_the_cell": {"Bi": 4, "La": 5, "O": 64, "Ta": 5, "Te": 19}, "density_g_per_cm3": 6.243, "youngs_modulus_gpa": 57.246, "mean_coordination": 4.909, "mean_bond_length_angstrom": 2.136, "formation_energy_ev_per_atom": -1.887, "static_dielectric_constant": 18.979, "refractive_index": 2.125, "tauc_gap_ev": 3.923, "bulk_modulus_gpa": 41.388, "shear_modulus_gpa": 22.547, "electronic_dielectric_constant": 4.292, "hse06_gap_between_levels_at_gamma_ev": 4.139, "failures": [], "structure_from_the_learned_potential": {"cubic_cell_side_angstrom": 11.539, "positions_angstrom": {"Bi": [[11.139, 8.818, 6.403], [4.12, 9.898, 11.127], [3.401, 7.143, 5.549], [10.305, 9.727, 1.273]], "La": [[9.049, 3.059, 5.817], [0.946, 1.367, 5.216], [5.398, 0.315, 5.884], [5.781, 4.766, 7.521], [1.735, 6.959, 1.718]], "O": [[6.936, 9.8, 6.434], [0.557, 10.388, 4.536], [7.221, 4.83, 5.674], [2.998, 6.352, 8.03], [8.718, 11.437, 0.763], [3.633, 5.398, 1.276], [4.056, 1.433, 4.221], [3.746, 8.418, 9.566], [8.759, 8.708, 0.155], [0.733, 1.049, 9.783], [6.15, 8.389, 3.17], [5.404, 3.767, 3.455], [5.688, 7.164, 6.566], [10.512, 2.014, 0.512], [4.302, 9.562, 6.78], [5.035, 5.718, 10.195], [7.346, 5.933, 9.064], [10.182, 0.919, 5.205], [10.75, 2.155, 7.812], [8.618, 6.872, 6.719], [2.072, 8.084, 3.925], [5.361, 2.749, 6.12], [2.431, 3.368, 3.645], [4.581, 11.138, 9.438], [3.767, 3.864, 8.504], [10.902, 7.406, 8.091], [7.364, 5.595, 2.992], [1.386, 3.038, 1.062], [7.694, 1.037, 5.941], [8.185, 2.805, 3.656], [1.736, 8.822, 6.868], [11.037, 7.29, 5.047], [0.604, 5.47, 3.134], [9.529, 5.258, 4.625], [6.841, 3.417, 9.449], [6.241, 1.069, 8.053], [9.387, 11.067, 7.533], [6.767, 11.074, 3.894], [3.924, 4.965, 5.946], [1.501, 0.901, 2.869], [0.904, 4.308, 8.483], [9.162, 4.199, 1.318], [1.511, 5.697, 5.986], [6.25, 8.957, 10.836], [3.888, 8.18, 1.449], [6.673, 0.721, 10.896], [1.889, 10.069, 10.566], [2.303, 6.302, 10.795], [2.845, 0.728, 0.277], [11.377, 5.03, 0.647], [1.285, 9.534, 1.85], [9.701, 4.668, 7.948], [2.49, 2.864, 6.258], [8.425, 8.359, 9.012], [11.306, 3.577, 5.28], [0.513, 11.129, 7.517], [10.568, 10.466, 10.097], [11.084, 7.618, 0.903], [4.299, 6.448, 3.628], [2.801, 0.029, 6.189], [8.803, 9.407, 2.874], [9.804, 5.982, 10.305], [5.361, 3.701, 0.111], [9.265, 1.339, 9.786]], "Ta": [[4.162, 3.233, 4.775], [2.457, 4.386, 7.315], [0.003, 5.44, 4.834], [9.214, 6.682, 8.481], [10.675, 0.211, 8.811]], "Te": [[2.74, 2.147, 2.163], [6.774, 4.872, 10.64], [8.486, 1.565, 11.496], [8.847, 11.155, 5.657], [10.796, 3.577, 9.062], [7.982, 6.356, 4.882], [7.895, 9.669, 10.308], [1.134, 0.06, 11.388], [2.067, 9.958, 3.507], [3.676, 4.585, 11.111], [5.363, 1.371, 9.624], [9.762, 6.189, 0.65], [7.118, 3.763, 2.5], [2.132, 7.454, 9.294], [7.027, 9.963, 2.449], [5.874, 8.762, 7.569], [5.187, 6.966, 2.079], [11.021, 3.395, 1.724], [2.43, 10.474, 7.65]]}}, "structure_relaxed_by_dft": {"cubic_cell_side_angstrom": 11.61, "positions_angstrom": {"Bi": [[11.237, 8.875, 6.459], [4.1, 9.875, 11.19], [3.414, 7.196, 5.6], [10.343, 9.785, 1.201]], "La": [[9.1, 3.082, 5.844], [0.938, 1.369, 5.269], [5.431, 0.374, 5.886], [5.784, 4.797, 7.573], [1.715, 7.013, 1.706]], "O": [[6.951, 9.895, 6.506], [0.598, 10.425, 4.617], [7.269, 4.891, 5.751], [2.939, 6.377, 8.059], [8.823, 11.55, 0.74], [3.632, 5.491, 1.28], [4.083, 1.489, 4.252], [3.71, 8.477, 9.535], [8.735, 8.749, 0.19], [0.777, 0.995, 9.849], [6.243, 8.476, 3.117], [5.446, 3.825, 3.439], [5.668, 7.256, 6.66], [10.593, 2.076, 0.461], [4.325, 9.68, 6.832], [5.071, 5.748, 10.233], [7.404, 5.905, 9.085], [10.237, 0.907, 5.276], [10.858, 2.14, 7.853], [8.666, 6.905, 6.778], [2.075, 8.12, 3.947], [5.425, 2.824, 6.109], [2.507, 3.464, 3.587], [4.679, 11.158, 9.571], [3.761, 3.874, 8.508], [10.962, 7.413, 8.128], [7.427, 5.625, 3.058], [1.432, 2.99, 1.039], [7.765, 1.024, 6.072], [8.163, 2.82, 3.725], [1.778, 8.88, 6.953], [11.096, 7.326, 5.1], [0.52, 5.541, 3.108], [9.572, 5.302, 4.696], [6.814, 3.424, 9.525], [6.065, 1.126, 8.079], [9.483, 11.11, 7.603], [6.786, 11.127, 3.938], [3.953, 5.017, 5.98], [1.54, 0.954, 2.933], [0.877, 4.318, 8.445], [9.289, 4.238, 1.415], [1.536, 5.719, 5.94], [6.247, 8.913, 10.924], [3.889, 8.239, 1.546], [6.807, 0.713, 10.858], [1.862, 10.075, 10.647], [2.36, 6.388, 10.84], [2.903, 0.617, 0.271], [11.477, 5.024, 0.611], [1.227, 9.582, 1.913], [9.762, 4.654, 7.988], [2.507, 2.914, 6.225], [8.49, 8.336, 9.136], [11.362, 3.608, 5.281], [0.532, 11.164, 7.574], [10.636, 10.538, 10.2], [11.157, 7.633, 0.837], [4.434, 6.543, 3.722], [2.812, 0.047, 6.234], [8.874, 9.575, 2.876], [9.866, 5.961, 10.356], [5.389, 3.811, 0.153], [9.373, 1.361, 9.817]], "Ta": [[4.204, 3.301, 4.781], [2.457, 4.421, 7.324], [11.591, 5.484, 4.841], [9.279, 6.679, 8.54], [10.776, 0.192, 8.892]], "Te": [[2.77, 2.172, 2.186], [6.806, 4.899, 10.68], [8.569, 1.579, 11.514], [8.914, 11.226, 5.756], [10.88, 3.571, 9.081], [8.035, 6.396, 4.952], [7.871, 9.638, 10.382], [1.179, 0.026, 11.467], [2.062, 9.984, 3.54], [3.714, 4.664, 11.204], [5.361, 1.339, 9.74], [9.866, 6.173, 0.634], [7.178, 3.814, 2.536], [2.108, 7.491, 9.328], [7.094, 10.079, 2.464], [5.875, 8.867, 7.625], [5.222, 7.047, 2.129], [11.133, 3.401, 1.703], [2.462, 10.556, 7.687]]}}, "run_times": ["melt and quench on the learned potential PET-MAD-S 1.6 (with VASP's single points, to correct its pressure), 6 runs (96 to 99 atoms): 6,396 to 6,713 s each on 4 vCPUs (AMD EPYC).", "r²SCAN+rVV10 relaxation in VASP, 6 runs (96 to 99 atoms): 636 to 3,826 s each on 16 vCPUs (AMD EPYC, Intel Xeon).", "r²SCAN response to a field in VASP, with no result: 8,351 s on 16 vCPUs (AMD EPYC).", "r²SCAN+rVV10 elastic constants in VASP, 6 runs (96 to 99 atoms): 763 to 3,165 s each on 16 vCPUs (AMD EPYC, Intel Xeon).", "HSE06 levels in VASP, 4 runs (97 to 99 atoms): 274 to 541 s each on 16 vCPUs (AMD EPYC, Intel Xeon).", "r²SCAN optical spectrum in VASP, 4 runs (97 to 99 atoms): 1,179 to 1,538 s each on 16 vCPUs (AMD EPYC, Intel Xeon).", "r²SCAN response to a field in VASP, 3 runs (97 to 99 atoms): 1,901 to 3,458 s each on 16 vCPUs (AMD EPYC, Intel Xeon).", "r²SCAN+rVV10 force constants in VASP, 3 runs (97 to 99 atoms): 799 to 1,214 s each on 16 vCPUs (AMD EPYC).", "r²SCAN response to a field in VASP (again, by damped steps, as the Born charges had missed their sum rule) (99 atoms): 4,094 s on 16 vCPUs (AMD EPYC)."]}